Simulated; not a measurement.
{"formula": "BaTmFe4O7", "space_group": "P2_1", "property": "Bader charges", "method": {"name": "r²SCAN+U (U = 2.5 eV on Fe), with Bader's analysis of the density", "program": "our DFT code", "known_error": "In our tests on ten compounds of lanthanides with 4f in the core, our DFT code's charge on the lanthanide was 0.03 to 0.08 e higher than VASP's, and no other element's differed by more."}, "notes": ["Sites are numbered by element in the order of the structure's list, and are given only where an element's atoms differ by 0.05 e or more.", "A Bader charge is not an oxidation state: in a salt it's usually smaller, and in an alloy it also counts how the atoms share the space.", "Our own script averages the atoms' charges, and gives any maximum of the density on a bond between two like atoms of a non-metal or metalloid to those atoms.", "The remaining notes are on the crystal's structure and ground state.", "Tm is calculated as trivalent, with its 4f electrons held in the core, so their moment and levels are left out. Its PAW file is pslibrary's, regenerated with an added f projector that was set by agreement with VASP.", "Tm's empty 4f level may really lie below the conduction band, and narrow the gap.", "In our tests on oxides, the gap in r²SCAN with a U missed measured ones by 0.5 eV on average, and was about as often too wide as too narrow.", "r²SCAN+U can choose the wrong magnetic order, or give one to a crystal that really has none.", "With a U, an order of the d orbitals can distort a crystal far more than it really does."], "caution": "The crystal's structure or ground state is in some doubt; see the notes after the results.", "structure": {"cell": {"a": 6.247, "b": 9.094, "c": 6.261, "beta": 90.95}, "sites": [["Ba", "2a", 0.2317, 0, 0.2645], ["Tm", "2a", 0.2453, 0.2525, 0.7506], ["Fe", "2a", 0.0084, 0.8734, 0.7674], ["Fe", "2a", 0.2473, 0.6267, 0.4969], ["Fe", "2a", 0.2834, 0.6305, 0.9736], ["Fe", "2a", 0.496, 0.8714, 0.7343], ["O", "2a", 0.0294, 0.2425, 0.4625], ["O", "2a", 0.0424, 0.7763, 0.0354], ["O", "2a", 0.2204, 0.494, 0.7417], ["O", "2a", 0.2376, 0.4955, 0.2337], ["O", "2a", 0.2434, 0.0024, 0.7219], ["O", "2a", 0.438, 0.2216, 0.0487], ["O", "2a", 0.4637, 0.7757, 0.4384]], "relaxed_in": "r²SCAN+U (U = 2.5 eV on Fe)", "starting_structure": "a calculated one from the Materials Project"}, "values": {"mean_charges_e": {"Ba": 1.58, "Tm": 2.22, "Fe": 1.45, "O": -1.37}, "charges_of_unlike_sites_e": {"Fe1": 1.73, "Fe2": 1.35, "Fe3": 1.36, "Fe4": 1.34, "O1": -1.36, "O2": -1.36, "O3": -1.38, "O4": -1.33, "O5": -1.36, "O6": -1.39, "O7": -1.4}, "mean_basin_volumes_Å3": {"Ba": 24.0, "Tm": 12.3, "Fe": 10.8, "O": 14.1}}, "ground_state": {"method": "r²SCAN+U", "program": "our DFT code", "energy_above_hull_meV_per_atom": 36, "magnetic_order_without_4f_moments": "ferrimagnetic", "kind_of_order_is_decided_in_this_method": false}, "notes_on_the_results": {"notes": ["The remaining notes are on the crystal's structure and ground state.", "The crystal's relaxation began in space group I-4 with 13 atoms in the primitive cell, and didn't keep that symmetry.", "The lowest calculated mixture of competing phases rests on the fitted energy of Fe, with which that metal's compounds are usually off by 0.1 eV for each of its atoms, and seldom by over 0.3. Alloys and other metal-rich compounds of Fe are left out in r²SCAN+U, and one of them might lower the mixture.", "The magnetic order is undecided, since the runs disagree on how the lowest states rank.", "Against the structure on which the magnetic orders were first compared, the lowest one's relaxation strains the crystal by up to 2.7% and shifts atoms by up to 0.19 Å."]}, "run_times": {"this_property": ["Our DFT code, r²SCAN+U single point with Bader charges (26 atoms, 100 k-points, spin-polarised): 3.3 min on 16 vCPUs (Intel Xeon)."]}}